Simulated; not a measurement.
{"formula": "La2CuAl7", "space_group": "P-4m2", "property": "plasma frequency and Fermi velocity", "method": {"name": "r²SCAN", "program": "The DFT code and BoltzTraP2 26.3.1", "known_error": "In our tests on 28 metals, its plasma frequencies missed the measured ones by 13% in the median and were mostly too high, most of all in the magnets Fe and FeSn, at 1.7 and 2.6 times the measured."}, "notes": ["BoltzTraP2 interpolated the bands from 4301 irreducible k-points. The sums over the Fermi surface are at 300 K, without spin–orbit coupling. The plasma frequency is Drude's, unscreened. All electrons are taken to have one mean free path λ, which isn't calculated. Correlations that make electrons heavier are left out."], "values": {"plasma_frequency_eV": 2.55, "rms_fermi_velocity_1e5_m_per_s": 4.34, "resistivity_times_mean_free_path_1e-16_ohm_m2": 35.9, "lowest_plasma_frequency_eV": 2.33, "highest_plasma_frequency_eV": 2.65, "resistivity_times_mean_free_path_along_best_axis_1e-16_ohm_m2": 33.3, "resistivity_times_mean_free_path_along_worst_axis_1e-16_ohm_m2": 42.5}, "structure": {"cell": {"a": 4.329, "c": 10.945}, "sites": [["La", "2g", 0, 0.5, 0.2465], ["Cu", "1a", 0, 0, 0], ["Al", "1b", 0.5, 0.5, 0], ["Al", "1c", 0.5, 0.5, 0.5], ["Al", "1d", 0, 0, 0.5], ["Al", "2g", 0, 0.5, 0.6404], ["Al", "2g", 0, 0.5, 0.8747]], "relaxed_in": "r²SCAN", "starting_structure": "a calculated one from the Alexandria database"}, "ground_state": {"method": "r²SCAN", "program": "dft", "energy_above_hull_meV_per_atom": 41, "magnetic_order": "none"}, "notes_on_the_results": {"notes": ["The plasma frequency is 2.65 eV in the ab plane and 2.33 along c, with a root mean square of 2.55. On their own k-mesh, these sums have 0.27 states per eV and atom at the Fermi level.", "The resistivity times λ is 33.3 × 10⁻¹⁶ Ω m² in the ab plane and 42.5 along c, with a harmonic mean of 35.9.", "The remaining notes are on the crystal's structure and ground state.", "The crystal lies 41 meV per atom above another structure of this formula, one from the Materials Project in space group P4mm."]}, "run_times": {"this_property": ["r²SCAN single point with band energies (10 atoms, 256 k-points, bands at 50 k-points): 24 s on 4 vCPUs (Intel Xeon).", "r²SCAN single point with band energies, 12 runs (10 atoms, 256 k-points): from 12 s (bands at 105 k-points) to 76 s (bands at 1,632 k-points) on 16 vCPUs (Intel Xeon), summing to 7.4 min.", "BoltzTraP2, band interpolation and Boltzmann transport, 5 runs (10 atoms): from 4 s (4 bands, 50 irreducible k-points) to 23 s (5 bands, 1,632 irreducible k-points) on 4 vCPUs (AMD EPYC), summing to 44 s.", "BoltzTraP2, band interpolation and Boltzmann transport (10 atoms, 5 bands, 4,301 irreducible k-points): 1.8 min on 32 vCPUs (AMD EPYC).", "Together these used 3.0 vCPU-hours."]}}